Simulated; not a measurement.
{"subject": "Diffusion of one Si adatom on TiN(111), with a full layer of NH in the places of the next N", "series": ["Adatoms on TiN(111), with a full layer of NH in the places of the next N, in which the adatom changes"], "substrate": "The cell has Ti₄₈H₁₂N₄₈O₁₂ and one adatom, in 10.35 × 10.35 Å at 120°, and is 25.9 Å high. The slab was cut from the bulk crystal, with 7 atomic layers, of which 4 are Ti. The lowest 3 are held at the bulk's places. A held layer of O covers its back. Its lattice constants are r²SCAN+rVV10's. The full, ordered layer is an idealised ending. The clean slab was relaxed in each semilocal method, also from one random shake, which found nothing lower by over 0.02 eV.", "method": {"r²SCAN+rVV10": "Plane-wave PAW in the DFT code, with a cutoff of 570 eV (the middle of a smooth one), 3 × 3 k-points centred on Γ, Gaussian smearing of 0.15 eV extrapolated to zero, and a dipole correction. Sites and saddles were run without spin, unless a test of each found a lower magnetic state. Each site and saddle is converged to 0.03 eV/Å on DFT's own forces, and each saddle's DFT curvature along its path is negative or nearly zero, unless a doubt says otherwise. Forces had an SCF tolerance of 1e-6 eV an atom, which is looser than the default. Each energy had the default, and the program's search for lower electronic states.", "rev-vdW-DF2": "Converged in the same way in the same cell, with a cutoff of 510 eV. Its points began at r²SCAN+rVV10's, and it had no search of its own for other sites or paths.", "RPBE": "Converged in the same way in the same cell, with a cutoff of 510 eV. Its points began at r²SCAN+rVV10's, and it had no search of its own for other sites or paths.", "search": "The learned potential PET-MAD-S v1.6.0, corrected to this case's 30 r²SCAN+rVV10 points, proposed the structures. From 6 unlike places it found 2 sites and traced 4 paths between sites. Exchange with the surface's atoms isn't covered. Every energy here is DFT's, but which sites a saddle joins, and the stability of each point in other directions, rest on that corrected potential.", "left_out": "The energies have no zero-point or thermal part, and no spin–orbit coupling. The cell is neutral, and the surface has no defects but those named."}, "known_errors": ["Against 87 measured barriers on flat faces, mostly of metals, r²SCAN+rVV10's median error is 26% (0.08 eV), more often too high than too low, which misses our mark of 20%. Between cases that share an adatom or a substrate and differ by over 0.1 eV, it has the right order in 169 of 186 pairs, with a mean error of 47% of the mean difference. The measurements have errors too, and those of different laboratories sometimes differ severalfold. Only 9 of them aren't on metals (Ge(001), Si(001), TiO2(110), graphene), and there the median error is 31% (0.09 eV), or 26% in PBEsol.", "Against 26 measured adsorption energies of metal atoms, nearly all on metals, r²SCAN+rVV10's median error is 26% (0.53 eV; always guessing the measured median gives 15%), and it binds too strongly in 21. That misses our mark of 10%.", "A harder search from other starts, begun on another potential, was made for 19 random cases of this sort (4 slower ones, on the less symmetric faces above all, had not ended, and may do worse). It changed 1 of 18 barriers by over 0.03 eV (+0.12 eV), and 3 more had a value in only one of the searches. Rearranged structures are only met by chance, and it met one over 0.1 eV below the usual search's lowest in 4 of those cases. In one its lowest site was 0.1 eV (3%) lower.", "Thicker or wider slabs of this sort weren't tried with an adatom."], "meanings": "An adsorption energy is from the clean slab and the free atom, and is negative where the atom binds. A barrier for hopping is the highest saddle on the lowest route that was found from the adatom's lowest site to a copy of it, less that site's energy. A structure counts as rearranged, and not as a site, if an atom of the slab has left its place, or if the adatom lies over 2 Å below where it would touch the slab from above (by covalent radii). Hydrogen isn't counted in that height, and at a site the hydrogens may have turned, and one may have left its atom, by up to 4.2 Å.", "doubts": ["Some of these results are doubtful; see the notes after them."], "energies_eV": {"barrier for hopping, in the easiest direction": {"r²SCAN+rVV10": 0.837, "rev-vdW-DF2": 0.761, "RPBE": 0.745}, "adsorption energy": {"r²SCAN+rVV10": -4.435, "rev-vdW-DF2": -4.543, "RPBE": -3.909}, "adsorption energy in a structure with a surface bond to H opened": {"r²SCAN+rVV10": -3.454, "rev-vdW-DF2": -3.472, "RPBE": -2.872}}, "agreement_between_methods": ["The barrier for hopping spans 0.092 eV among these 3 methods, or 12% of their mean size.", "The adsorption energy spans 0.634 eV among these 3 methods, or 15% of their mean size.", "The adsorption energy in a structure with a surface bond to H opened spans 0.600 eV among these 3 methods, or 18% of their mean size.", "They agree on the sign of each energy that more than one of them gives."], "rates_per_second": {"about": "At 25, 100, 250 and 400 °C, for crossing one copy of that saddle from the site that its barrier counts from, by transition-state theory with no tunnelling or recrossing. Every method takes r²SCAN+rVV10's prefactors, which treat the adatom alone, on a held slab, as a quantum harmonic oscillator. The prefactors haven't been checked against measurements, and an error of 0.1 eV in a barrier changes a rate 49-fold at 25 °C and 5.6-fold at 400 °C.", "hopping, in the easiest direction": {"prefactor": "8.6e12, 8.5e12, 8.4e12, 8.4e12 (from vibrations of 11.1, 11.1 and 12.4 THz at the site, and 12.8 and 14.2 THz across the saddle)", "r²SCAN+rVV10": "6.1e-2, 4.2e1, 7.3e4, 4.5e6", "rev-vdW-DF2": "1.2e0, 4.5e2, 3.9e5, 1.7e7", "RPBE": "2.2e0, 7.4e2, 5.6e5, 2.2e7", "fastest_over_slowest": "36, 17, 7.7, 4.9"}}, "routes_in_r²SCAN+rVV10": {"barrier for hopping, in the easiest direction": "Routes of this height span the whole plane. On the corrected potential one of them has 3 moves, of 1.7, 0.1 and 1.7 Å, and advances by (0.0, 3.0) Å. A move of under 0.3 Å is the surface's own rearrangement, such as a dimer's flip."}, "sites_and_saddles_in_r²SCAN+rVV10": {"lowest site": {"nearest_neighbours_A": "3 N at 1.85, 3 H at 2.32, 3 Ti at 2.87", "height_over_the_clean_slab's_outermost_atom_A": 0.11, "most_displaced_atom_of_the_slab": "H, by 0.60 Å", "adatom's_Bader_charge_e": 1.72, "adatom's_Hirshfeld_moment_muB": 0.0, "change_in_the_work_function_eV": 0.56, "atoms_around_the_adatom_A": "Si 0.00 0.00 0.00; N -1.58 0.00 -0.96; N 0.79 -1.37 -0.96; N 0.79 1.37 -0.96; H 1.15 2.00 -0.25; H -2.31 0.00 -0.25; H 1.15 -2.00 -0.25; Ti -0.89 -1.54 -2.25; Ti -0.89 1.54 -2.25; Ti 1.78 0.00 -2.25; N 0.00 0.00 -3.41; H -1.71 2.95 -0.10; H -1.71 -2.95 -0.10; H 3.41 0.00 -0.10; N 3.46 0.00 -1.12; N -1.73 -2.99 -1.12; N -1.73 2.99 -1.12; Ti 1.74 3.02 -2.25; Ti 1.74 -3.02 -2.25; Ti -3.49 0.00 -2.25"}, "saddle of the hop": {"energy_over_the_lowest_site_eV": 0.837, "nearest_neighbours_A": "2 N at 1.79, 2 H at 2.26, 1 H at 2.56, 1 N at 2.61, 1 Ti at 2.61", "height_over_the_clean_slab's_outermost_atom_A": 0.33, "most_displaced_atom_of_the_slab": "H, by 0.73 Å", "adatom's_Bader_charge_e": 1.5, "adatom's_Hirshfeld_moment_muB": 0.0, "change_in_the_work_function_eV": 0.44, "adatom's_rough_share_of_the_motion_along_the_path": 0.74, "atoms_around_the_adatom_A": "Si 0.00 0.00 0.00; N -0.37 -1.34 -1.12; N -0.37 1.34 -1.12; H -0.24 2.18 -0.55; H -0.24 -2.18 -0.55; H 2.54 0.00 -0.33; N 2.25 0.00 -1.31; Ti 0.63 0.00 -2.54; H -2.95 0.00 -0.33; N -2.94 0.00 -1.34; Ti -2.07 1.48 -2.42; Ti -2.07 -1.48 -2.42; H 2.29 2.99 -0.32; H 2.29 -2.99 -0.32; N -1.16 0.00 -3.63; Ti 0.59 -3.03 -2.47; Ti 0.59 3.03 -2.47; N 2.27 -2.99 -1.34; N 2.27 2.99 -1.34; H -2.91 -2.96 -0.32; H -2.91 2.96 -0.32"}, "other site 1": {"energy_over_the_lowest_site_eV": 0.694, "nearest_neighbours_A": "1 N at 1.87, 1 N at 1.89, 1 N at 1.92, 1 H at 2.34, 1 H at 2.35, 1 H at 2.37, 1 Ti at 2.48", "height_over_the_clean_slab's_outermost_atom_A": 0.19, "most_displaced_atom_of_the_slab": "H, by 0.67 Å", "adatom's_Bader_charge_e": 1.63, "adatom's_Hirshfeld_moment_muB": 0.0, "change_in_the_work_function_eV": 0.56, "atoms_around_the_adatom_A": "Si 0.00 0.00 0.00; N -0.77 1.35 -1.04; N 1.59 -0.01 -1.03; N -0.81 -1.41 -1.03; H -1.32 1.89 -0.37; H 2.30 -0.31 -0.37; H -0.98 -2.13 -0.34; Ti 0.00 -0.08 -2.48; H 1.70 2.90 -0.18; H -3.42 -0.05 -0.18; H 1.72 -3.03 -0.18; N 1.74 2.96 -1.19; N -3.46 -0.04 -1.19; N 1.73 -3.04 -1.19; Ti 0.03 2.95 -2.28; Ti 2.59 1.47 -2.27; Ti -2.62 1.43 -2.31; Ti -2.60 -1.52 -2.27; Ti 2.60 -1.59 -2.31; Ti 0.03 -3.06 -2.30; N 0.87 1.44 -3.52; N -1.73 -0.06 -3.53; N 0.87 -1.55 -3.53"}, "structure with a surface bond to H opened": {"found": "Apart from the search, by a relaxation that began with the atom inside such a bond. Here one N–H bond has gone from 1.01 to 2.52 Å, with that H 1.56 Å from the adatom. Any other method relaxed this structure.", "nearest_neighbours_A": "1 H at 1.56, 1 N at 1.70", "height_over_the_clean_slab's_outermost_atom_A": 0.69, "most_displaced_atom_of_the_slab": "H, by 1.79 Å, with its neighbours 1 Si at 1.56 Å", "adatom's_Hirshfeld_moment_muB": 0.0, "atoms_around_the_adatom_A": "Si 0.00 0.00 0.00; H 1.41 0.52 0.43; N 0.01 0.37 -1.66; H -2.48 -1.11 -0.70; H -0.04 -2.74 -0.68; H 2.69 -1.10 -0.69; Ti 0.88 -1.15 -2.74; N 0.01 -2.64 -1.69; H 2.53 1.75 -0.71; H -2.53 1.79 -0.70; N -2.57 -1.14 -1.71; Ti -1.71 0.35 -2.81; N 2.62 -1.14 -1.70; H 0.03 3.33 -0.69; Ti 0.88 1.84 -2.78; N -2.57 1.84 -1.71; N 2.61 1.85 -1.72; N 0.02 3.34 -1.71; Ti -1.71 -2.63 -2.78"}}, "clean_surface": {"work_function_eV": {"r²SCAN+rVV10": 2.51, "rev-vdW-DF2": 2.86, "RPBE": 2.53}, "top_layer's_d_band_centre_from_the_Fermi_level_eV": {"r²SCAN+rVV10": {"Ti": 1.07}}}, "free_atom": {"moment_muB": {"r²SCAN+rVV10": 2.0, "rev-vdW-DF2": 2.0, "RPBE": 2.0}}, "notes_on_the_results": {"doubts": ["The search's lowest site opens no bond of the surface's caps. A separate start, with the atom inside one of the surface's bonds to H, ended with one N–H bond open, 0.98 eV higher in r²SCAN+rVV10. That is only a local minimum, and other such structures, which can be far lower, weren't sought."]}, "run_times": ["r²SCAN+rVV10 relaxation of a clean slab (120 atoms): 717 s on 16 vCPUs (AMD EPYC).", "search for sites and paths on the learned potential PET-MAD-S v1.6.0 (121 atoms): 398 s on 8 vCPUs (AMD EPYC).", "r²SCAN+rVV10 single points that steer the search in the DFT code, 2 runs (121 atoms): 172 to 328 s each on 16 vCPUs (Intel Xeon 6975P-C).", "search for sites and paths on the learned potential PET-MAD-S v1.6.0, corrected to the DFT points so far, 5 runs (121 atoms): 285 to 448 s each on 8 vCPUs (AMD EPYC).", "r²SCAN+rVV10 points that settle a minimum, and its search for lower states, in the DFT code, 2 runs (121 atoms): 909 to 1,589 s each on 16 vCPUs (AMD EPYC 9755, Intel Xeon).", "r²SCAN+rVV10 points that settle a saddle, and its search for lower states, in the DFT code, 3 runs (121 atoms): 419 to 1,499 s each on 16 vCPUs (AMD EPYC, Intel Xeon Platinum 8488C).", "r²SCAN+rVV10 single point of a clean slab, with the search for lower states, in the DFT code (120 atoms): 526 s on 16 vCPUs (AMD EPYC).", "r²SCAN+rVV10 states of a free atom in the DFT code (1 atoms): 167 s on 8 vCPUs (AMD EPYC).", "r²SCAN+rVV10 points that settle a minimum, and its search for lower states, in the DFT code (121 atoms): 85 s on one H100.", "rev-vdW-DF2 relaxation of a clean slab, 2 runs (120 atoms): 29 to 290 s each on 16 vCPUs (AMD EPYC).", "rev-vdW-DF2 points that settle a minimum, and its search for lower states, in the DFT code (121 atoms): 45 s on one H100.", "RPBE relaxation of a clean slab, 2 runs (120 atoms): 26 to 281 s each on 16 vCPUs (AMD EPYC).", "RPBE points that settle a minimum, and its search for lower states, in the DFT code (121 atoms): 35 s on one H100.", "r²SCAN+rVV10 single points for the adatom's vibrations in the DFT code, 2 runs (121 atoms): 482 to 487 s each on 16 vCPUs (Intel Xeon, Intel Xeon 6975P-C).", "rev-vdW-DF2 single point of a clean slab, with the search for lower states, in the DFT code (120 atoms): 359 s on 16 vCPUs (AMD EPYC).", "rev-vdW-DF2 states of a free atom in the DFT code (1 atoms): 146 s on 8 vCPUs (AMD EPYC).", "rev-vdW-DF2 points that settle a minimum, and its search for lower states, in the DFT code (121 atoms): 943 s on 16 vCPUs (Intel Xeon).", "rev-vdW-DF2 points that settle a saddle, and its search for lower states, in the DFT code, 2 runs (121 atoms): 619 to 849 s each on 16 vCPUs (Intel Xeon, Intel Xeon 6975P-C).", "RPBE single point of a clean slab, with the search for lower states, in the DFT code (120 atoms): 257 s on 16 vCPUs (AMD EPYC).", "RPBE states of a free atom in the DFT code (1 atoms): 94 s on 8 vCPUs (AMD EPYC 9755).", "RPBE points that settle a minimum, and its search for lower states, in the DFT code (121 atoms): 610 s on 16 vCPUs (AMD EPYC 9755).", "RPBE points that settle a saddle, and its search for lower states, in the DFT code, 2 runs (121 atoms): 1,032 to 1,052 s each on 16 vCPUs (AMD EPYC 9755, Intel Xeon)."]}